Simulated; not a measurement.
{"formula": "Zr3Cu5Al6", "space_group": "Pmmn", "property": "Bader charges", "method": {"name": "r²SCAN, with Bader's analysis of the density", "program": "our DFT code", "known_error": "In our tests on over 100 crystals, our DFT code's and VASP's mean charges of an element differed by 0.01 e in the median, and by about 0.3 e at most, in perchlorates, where our DFT code's match a calculation with all the electrons."}, "notes": ["Sites are numbered by element in the order of the structure's list, and are given only where an element's atoms differ by 0.05 e or more.", "A Bader charge is not an oxidation state: in a salt it's usually smaller, and in an alloy it also counts how the atoms share the space.", "Our own script averages the atoms' charges, and gives any maximum of the density on a bond between two like atoms of a non-metal or metalloid to those atoms.", "Electrons between the atoms, as in an electride, count as an atom's unless the density has a maximum there."], "caution": "The crystal's structure or ground state is in some doubt; see the notes after the results.", "values": {"mean_charges_e": {"Zr": 1.42, "Cu": -1.99, "Al": 0.95}, "charges_of_unlike_sites_e": {"Zr1": 1.54, "Zr2": 1.36, "Cu1": -1.19, "Cu2": -1.92, "Cu3": -2.46, "Al1": 0.87, "Al2": 0.97, "Al3": 0.9, "Al4": 1.04}, "mean_basin_volumes_Å3": {"Zr": 15.4, "Cu": 21.1, "Al": 10.9}}, "structure": {"origin_choice": 2, "cell": {"a": 4.043, "b": 11.964, "c": 8.973}, "sites": [["Zr", "2a", 0.25, 0.25, 0.2452], ["Zr", "4e", 0.25, 0.5471, 0.2519], ["Cu", "2a", 0.25, 0.25, 0.7317], ["Cu", "4e", 0.25, 0.1271, 0.9655], ["Cu", "4e", 0.25, 0.5982, 0.6285], ["Al", "2b", 0.25, 0.75, 0.0778], ["Al", "2b", 0.25, 0.75, 0.4464], ["Al", "4e", 0.25, 0.0978, 0.5228], ["Al", "4e", 0.25, 0.5787, 0.8989]], "relaxed_in": "r²SCAN", "starting_structure": "a calculated one from the Alexandria database"}, "ground_state": {"method": "r²SCAN", "program": "our DFT code", "energy_above_hull_meV_per_atom": 50, "magnetic_order": "ferromagnetic", "kind_of_order_is_decided_in_this_method": false}, "notes_on_the_results": {"notes": ["The remaining notes are on the crystal's structure and ground state.", "The magnetic order is undecided, since the lowest states are too close to rank with confidence. DFT often gives a metal weak moments that the real one lacks, so this one's may not be real."]}, "run_times": {"this_property": ["Our DFT code, r²SCAN single point with Bader charges (28 atoms, 192 k-points, spin-polarised): 2.5 min on 16 vCPUs (Intel Xeon)."]}}